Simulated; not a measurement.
{"formula": "Y4ZrN5", "space_group": "I4/m", "property": "optical response and colour of a metal", "method": {"name": "r²SCAN", "program": "dft", "known_error": "In our tests on 21 metals, its reflectance near 633 nm missed the measured one by 4 percentage points in the median, but by 19 to 28 in copper, TiN and AuAl₂, and in an earlier test by 38 in VN."}, "notes": ["The spectrum is that of independent particles, without local fields or spin–orbit coupling. The free electrons' damping isn't calculated, but taken as 0.1 eV. The transitions between bands are smeared by 0.1 eV, and their lifetimes, which would smooth peaks and dips, are left out.", "A reflectance is a flat surface's at normal incidence, and the colour is that of its mirror reflection in daylight. They and ε are means over polarisations. The film is free-standing and has that mean ε, and the sunlight is AM1.5G. The sphere is far smaller than the wavelength, and a value for a range is a mean over photon energy. The dip is the lowest clear local minimum from 390 to 750 nm, and its place is only rough.", "The lowest plasmon is taken as the first energy at which ε₁ rises through zero with an ε₂ under 2, or under 5 if that zero is sharp. The strongest peak of energy loss can lie far higher."], "values": {"unscreened_plasma_energy_of_free_electrons_eV": 4.03, "least_unscreened_plasma_energy_over_polarisations_eV": 3.93, "polarisation_of_plasmon_and_onset": "none, as they are those of the mean ε", "lowest_plasmon_eV": 1.62, "interband_onset_eV": null, "width_of_clear_window_above_plasmon_eV": 0.82, "reflectance_percent": {"450 nm": 25, "550 nm": 16, "633 nm": 7, "650 nm": 6}, "permittivity_at_633_nm": {"ε1": 3.0, "ε2": 0.38}, "dip_in_reflectance": {"wavelength_nm": 710, "reflectance_percent": 2}, "interband_ε2": {"0.5 eV": 12, "0.75 eV": 2.6, "1 eV": 1.2, "1.25 eV": 0.75, "1.5 eV": 0.44, "2 eV": 0.16, "3 eV": 5.1, "5 eV": 4.2}, "colour_CIELAB": {"L*": 46, "a*": -7, "b*": -19, "C*": 20}, "sunlight_absorbed_by_an_opaque_piece_percent": 57, "daylight_through_a_10_nm_film_percent": 88, "width_of_hyperbolic_range_eV": 0.0, "absorption_of_a_small_sphere_in_water_um2_per_um3": {"400 to 700 nm": 4.8, "700 to 1350 nm": 28}, "mean_interband_ε2_from_800_to_2500_nm": 2.2}, "structure": {"cell": {"a": 7.617, "c": 4.824}, "sites": [["Y", "8h", 0.2008, 0.3996, 0], ["Zr", "2a", 0, 0, 0], ["N", "2b", 0, 0, 0.5], ["N", "8h", 0.0953, 0.7132, 0]], "relaxed_in": "r²SCAN", "starting_structure": "a calculated one from the Alexandria database"}, "ground_state": {"method": "r²SCAN", "program": "dft", "energy_above_hull_meV_per_atom": 9, "magnetic_order": "none"}, "notes_on_the_results": {"notes": ["The free electrons' plasma energy is 4.03 eV (3.9 across c and 4.2 along c). With the transitions between bands, the lowest plasmon lies at 1.62 eV, where the mean ε₁ rises through zero and ε₂, with the free electrons' part, is 0.70. By axis, the lowest plasmons are: 1.63 eV across c and 1.58 eV along c.", "Up to 8 eV, the mean ε₂ of the transitions between bands has local peaks of 5.3 at 3.2 eV and 7.5 at 7.0 eV. It is already over 1 at 0.3 eV, the lowest energy that is looked at, so no onset is given. But it falls under 1 higher up. Counting only energies below 5 eV, it stays there longest from 1.08 eV, and that stretch ends at 2.43 eV. It stays under 1 from the plasmon up to 2.43 eV, which is a clear window of 0.82 eV.", "Between 0.5 and 5 eV, a small sphere of it in water absorbs with its most prominent peak at 1.35 eV, where its cross-section for each volume is 105 μm² per μm³ and ε is −3.1 + 0.98i for the polarisation that absorbs most. The sphere's plasmon needs ε₁ near −3.5 and a small ε₂."]}, "run_times": {"this_property": ["r²SCAN single point with independent-particle optics (10 atoms, 384 k-points, 69 empty bands): 29 min on 4 vCPUs (AMD EPYC 9R45)."]}}